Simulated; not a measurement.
{"material": "amorphous Al₅₅Hf₄₅ oxide", "family": "amorphous high-κ oxides", "design": {"base": "Al", "second": "Hf", "second_percent": 45, "third": null, "third_percent": 0, "fourth": null, "fourth_percent": 0, "nitrogen": 0}, "nominal_atomic_percent": {"Al": 20.18, "Hf": 16.51, "O": 63.3}, "method": "One cell of this glass, which learned potentials quenched from the melt and DFT then relaxed. One cell's values scatter about the glass's. Springs kept the hot anions from pairing. So fast a quench leaves more disorder than a real glass has, and the composition may really crystallise or unmix. VASP then calculated the cells in r²SCAN+rVV10 at one k-point, without spin. A cell counts as relaxed if no force is over 0.15 eV/Å. A learned potential proposes how the ions follow a strain or a field, and directions in which it slides are pinned. That can leave one cell's modulus a fifth too high. The moduli are Voigt's averages, an upper bound. Neighbours are counted within 1.32 times the cation's usual distance to its three nearest anions, and their means are over the cations. The mean bond length averages each kind of bond's median. The formation energy is from the elements' crystals and molecules, whose runs had their own cutoff and k-meshes, with no correction. The electrons' responses are plain r²SCAN's. The spectrum is of independent electrons on a finer mesh, with the empty bands raised by HSE06's shift. Tauc's line is fitted where α is 30,000 to 200,000 per cm, and no gap is given where it ends well below the cells' lowest transitions. The index is at 633 nm, from ε∞ in a finite field, with that spectrum's dispersion.", "check_against_measurements": {"summary": "Against measurements on dense films and bulk glasses of oxides and oxynitrides, this method's mean error, and its root-mean-square error in a change, were: density 1% low and 5% (45 cases); Young's modulus 18% low and 21% (29 cases); index 1% high and 3% (34 cases); dielectric constant κ 3% low and 37% (76 cases); Tauc gap 13% low and 23% (31 cases, and 1 with no value). Over amorphous materials of all sorts, they were 1% high and 2% for 50 bond lengths, and 1% high and 13% for 53 coordination numbers. No formation energy or thermal conductivity was compared.", "properties": {"density": {"bar": "met", "least_change_taken_as_resolved": "12%"}, "Young's modulus": {"bar": "missed, with an error in a change of 21% (23% among films), against a bar of 11% and 64% for predicting no change", "least_change_taken_as_resolved": "26%"}, "refractive index": {"bar": "missed, with an error in a change of 4.1% among films, against a bar of 3.5% and 19% for predicting no change", "least_change_taken_as_resolved": "7%"}, "dielectric constant κ": {"bar": "missed, with an error in a change of 37% (45% among films), against a bar of 15% and 90% for predicting no change", "least_change_taken_as_resolved": "57%"}, "Tauc gap": {"bar": "missed, with an error in a change of 23%, against a bar of 9% and 39% for predicting no change", "least_change_taken_as_resolved": "26%"}, "mean bond length": {"bar": "missed, with an error in a change of 2.7% among films, against a bar of 2% and 22% for predicting no change", "least_change_taken_as_resolved": "4%"}, "mean coordination number": {"bar": "missed, with an error in a change of 13% (15% among films), against a bar of 10% and 69% for predicting no change", "least_change_taken_as_resolved": "17%"}}}, "atoms_in_the_cell": {"Al": 20, "Hf": 17, "O": 64}, "density_g_per_cm3": 6.627, "youngs_modulus_gpa": 169.443, "mean_coordination": 5.676, "mean_bond_length_angstrom": 1.983, "formation_energy_ev_per_atom": -3.462, "static_dielectric_constant": 13.886, "refractive_index": 1.903, "tauc_gap_ev": 5.749, "bulk_modulus_gpa": 131.953, "shear_modulus_gpa": 65.881, "electronic_dielectric_constant": 3.54, "hse06_gap_between_levels_at_gamma_ev": 5.583, "failures": [], "structure_from_the_learned_potential": {"cubic_cell_side_angstrom": 10.575, "positions_angstrom": {"Al": [[4.364, 2.268, 7.108], [9.794, 1.088, 9.463], [3.007, 8.53, 8.491], [1.25, 2.984, 1.779], [8.481, 5.929, 9.196], [8.742, 8.792, 7.828], [2.741, 1.109, 5.417], [2.413, 4.924, 3.353], [5.267, 9.003, 10.465], [0.767, 9.608, 6.41], [6.99, 6.465, 1.172], [4.357, 2.455, 1.811], [5.533, 4.662, 3.472], [1.432, 2.379, 7.293], [0.346, 9.161, 9.598], [9.308, 3.247, 7.724], [0.442, 4.005, 9.901], [4.263, 6.879, 2.53], [7.978, 6.298, 4.195], [5.342, 6.558, 8.471]], "Hf": [[6.459, 1.775, 9.787], [8.333, 9.535, 0.663], [0.215, 7.181, 4.728], [9.486, 3.385, 4.676], [0.789, 0.047, 2.857], [8.594, 1.973, 2.078], [1.313, 7.398, 1.215], [6.327, 4.613, 6.639], [3.904, 9.787, 2.77], [8.45, 9.769, 4.615], [9.657, 5.226, 1.875], [2.638, 1.036, 10.274], [6.064, 1.49, 4.586], [3.37, 7.133, 5.667], [3.522, 4.094, 9.427], [0.81, 6.484, 8.289], [5.556, 9.866, 7.157]], "O": [[1.686, 8.434, 5.43], [4.147, 8.042, 3.923], [4.064, 5.434, 4.008], [3.526, 9.935, 9.667], [1.09, 8.898, 7.969], [5.038, 3.68, 8.076], [7.054, 8.692, 7.637], [8.26, 2.089, 8.789], [10.199, 8.747, 0.661], [6.986, 2.286, 1.029], [8.301, 10.233, 2.552], [4.603, 2.719, 0.017], [5.485, 2.95, 3.101], [9.67, 4.725, 8.697], [9.208, 9.93, 9.131], [5.444, 1.059, 8.124], [10.572, 3.024, 6.348], [6.976, 5.776, 8.304], [8.095, 6.585, 2.498], [4.41, 0.777, 5.853], [4.477, 5.728, 9.755], [4.892, 8.179, 8.939], [9.472, 5.436, 4.538], [4.521, 8.368, 1.4], [10.38, 9.361, 4.089], [1.847, 6.002, 4.736], [1.988, 3.339, 0.118], [9.401, 7.423, 8.84], [9.541, 9.62, 6.459], [10.117, 3.316, 0.876], [5.534, 0.113, 3.321], [6.669, 5.266, 4.676], [5.613, 5.792, 2.042], [1.399, 0.662, 6.468], [3.84, 8.927, 6.803], [8.5, 3.844, 2.84], [8.169, 3.734, 6.422], [2.947, 3.319, 2.529], [1.736, 7.851, 9.866], [2.663, 6.896, 7.622], [3.886, 0.778, 1.408], [1.669, 4.629, 8.581], [10.48, 6.674, 6.61], [6.896, 8.027, 0.365], [2.905, 2.101, 8.46], [0.154, 2.452, 8.719], [2.72, 6.193, 1.999], [8.129, 5.49, 0.271], [9.191, 0.833, 0.519], [0.885, 0.264, 9.683], [10.405, 1.805, 3.423], [0.078, 6.868, 2.675], [5.503, 3.016, 5.791], [6.857, 10.476, 5.692], [2.79, 2.739, 6.098], [0.374, 5.713, 0.226], [0.723, 4.269, 2.963], [8.049, 1.769, 4.248], [1.361, 1.249, 1.378], [1.968, 9.131, 2.084], [5.016, 6.239, 6.716], [2.481, 0.382, 3.871], [6.461, 10.413, 10.375], [8.209, 7.872, 4.847]]}}, "structure_relaxed_by_dft": {"cubic_cell_side_angstrom": 10.483, "positions_angstrom": {"Al": [[4.353, 2.162, 7.036], [9.683, 1.062, 9.227], [2.971, 8.477, 8.321], [1.105, 2.81, 1.922], [8.433, 5.878, 9.215], [8.866, 8.474, 7.588], [2.68, 1.188, 5.21], [2.33, 4.802, 3.457], [5.13, 9.028, 10.38], [0.769, 9.591, 6.196], [6.848, 6.399, 1.187], [4.242, 2.387, 1.865], [5.444, 4.615, 3.535], [1.463, 2.374, 7.202], [0.388, 9.125, 9.479], [9.269, 3.261, 7.589], [0.441, 3.949, 9.86], [4.191, 6.856, 2.471], [7.873, 6.341, 4.22], [5.366, 6.515, 8.453]], "Hf": [[6.342, 1.895, 9.575], [8.248, 9.466, 0.485], [0.145, 7.177, 4.707], [9.49, 3.374, 4.552], [0.496, 10.276, 2.477], [8.499, 1.982, 1.966], [1.328, 7.268, 1.197], [6.327, 4.541, 6.644], [3.817, 9.724, 2.874], [8.482, 9.891, 4.622], [9.506, 5.216, 1.912], [2.632, 1.049, 10.196], [6.013, 1.43, 4.543], [3.339, 6.943, 5.609], [3.492, 4.047, 9.38], [0.757, 6.458, 8.236], [5.614, 9.61, 7.11]], "O": [[1.717, 8.265, 5.393], [4.146, 7.913, 3.913], [3.954, 5.292, 4.141], [3.457, 9.804, 9.595], [1.118, 8.881, 7.829], [5.198, 3.455, 8.184], [7.132, 8.4, 7.482], [8.178, 2.093, 8.571], [10.289, 8.915, 0.756], [6.922, 2.392, 0.891], [8.623, 10.16, 2.459], [4.458, 2.65, 0.079], [5.42, 2.907, 3.096], [9.617, 4.74, 8.586], [9.132, 9.766, 9.006], [5.361, 0.901, 8.024], [0.068, 3.059, 6.247], [6.966, 5.698, 8.293], [7.951, 6.541, 2.51], [4.334, 0.757, 5.686], [4.495, 5.669, 9.722], [4.909, 8.148, 8.835], [9.367, 5.446, 4.523], [4.414, 8.299, 1.379], [0.001, 9.482, 4.291], [1.684, 5.842, 4.843], [1.954, 3.297, 0.185], [9.394, 7.37, 9.049], [9.45, 9.772, 6.454], [9.974, 3.292, 0.887], [5.597, 0.056, 3.225], [6.57, 5.308, 4.705], [5.494, 5.712, 2.086], [1.438, 0.713, 6.371], [3.877, 8.768, 6.676], [8.349, 3.814, 2.859], [8.157, 3.743, 6.285], [2.816, 3.182, 2.649], [1.678, 7.741, 9.741], [2.596, 6.811, 7.554], [3.86, 0.699, 1.412], [1.663, 4.629, 8.563], [10.011, 7.091, 6.689], [6.813, 7.959, 0.368], [2.914, 2.132, 8.369], [0.157, 2.479, 8.606], [2.659, 6.061, 2.082], [8.011, 5.395, 0.336], [9.049, 0.882, 0.366], [0.887, 0.325, 9.482], [10.375, 1.848, 3.175], [0.018, 6.919, 2.654], [5.5, 2.964, 5.787], [6.809, 10.358, 5.662], [2.819, 2.779, 6.018], [0.333, 5.643, 0.27], [0.614, 4.239, 3.027], [8.052, 1.639, 4.198], [1.348, 1.143, 1.308], [1.974, 8.929, 2.143], [4.943, 6.077, 6.761], [2.348, 0.373, 3.731], [6.397, 10.377, 10.269], [8.323, 7.93, 4.707]]}}, "run_times": ["melt and quench on the learned potential PET-MAD-S 1.6 (with VASP's single points, to correct its pressure), 6 runs (98 to 101 atoms): 3,784 to 8,067 s each on 4 vCPUs (AMD EPYC, Intel Xeon).", "r²SCAN+rVV10 relaxation in VASP, 6 runs (98 to 101 atoms): 325 to 1,130 s each on 16 vCPUs (AMD EPYC, Intel Xeon).", "r²SCAN response to a field in VASP, 4 runs (98 to 101 atoms): 1,014 to 2,770 s each on 16 vCPUs (AMD EPYC, Intel Xeon).", "r²SCAN+rVV10 force constants in VASP, 4 runs (98 to 101 atoms): 543 to 718 s each on 16 vCPUs (AMD EPYC, Intel Xeon).", "r²SCAN+rVV10 elastic constants in VASP, 6 runs (98 to 101 atoms): 712 to 1,815 s each on 16 vCPUs (AMD EPYC, Intel Xeon).", "HSE06 levels in VASP, 4 runs (98 to 101 atoms): 159 to 242 s each on 16 vCPUs (AMD EPYC).", "r²SCAN optical spectrum in VASP, 4 runs (98 to 101 atoms): 564 to 756 s each on 16 vCPUs (AMD EPYC)."]}